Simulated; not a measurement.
{"property": "adsorption energy", "adsorbate": "C2H2", "adsorbate_name": "acetylene", "adsorbate_formula": "C2H2", "surface": "bare monoclinic HfO₂(-111)", "series": ["Adsorption of the C2 hydrocarbons on bare monoclinic HfO₂(-111), changing the order of the C–C bond", "Adsorption of C2H2 on bare oxides, changing the oxide", "Adsorption of C2H2 on monoclinic HfO₂(-111), changing how the surface is ended"], "definition": "The energy of the slab with one adsorbate, less those of the relaxed clean slab and the free adsorbate, so that a negative one means binding. It has no zero-point, thermal or spin–orbit term.", "method": "Plane-wave PAW DFT, with a dipole correction and Gaussian smearing of 0.01 eV, extrapolated to none. r²SCAN+rVV10 relaxed the slabs at a cutoff of 570 eV with the Γ point. rev-vdW-DF2, RPBE-D3, HSE06-D3 and ωB97M-V are self-consistent single points on those structures, at 510 eV (570 for ωB97M-V). D3 is the dftd3 library's, with zero damping for RPBE and Becke–Johnson damping for HSE06. The free adsorbate is in a box, at Γ. The DFT code's cutoffs are the middle of a smooth edge, and its single points have its search for lower electronic states. The slab's runs have no spin, and that with the adsorbate was tested for a magnetic state.", "slab": "The slab was cut from the bulk crystal, with 3 trilayers, of which the lowest is held. Its back is bare and relaxed. Its cell has 72 O and 36 Hf, and one adsorbate on one side, which is 0.76 per nm².", "search": "The learned potential PET-MAD with D3 proposed poses from 80 starts and 48 further moves. DFT took a few steps in 9 trials, and went on to relax 3. The search was for the whole molecule, and didn't look for its reactions, whose products may lie much lower. Starts were put in contact, so a barrier may lie between the gas and a structure here.", "known_errors": "Against 25 measured energies of small molecules on bare MgO, TiO₂ and ZnO, r²SCAN+rVV10 passed our check. It missed them by 0.12 eV on average (20% of their mean), always binding too strongly, and changes between like cases by 0.08 eV (23%). The other methods' errors in the energies were 9% in rev-vdW-DF2, 17% in RPBE-D3, 24% in HSE06-D3 and 19% in ωB97M-V. In 76 adsorptions of molecules on silicon and, less often, its oxide and nitride, mostly weak ones, the mean differences from our values corrected to CCSD(T) were 8% (0.05 eV) for r²SCAN+rVV10, 10% for rev-vdW-DF2, 12% for ωB97M-V, 15% for RPBE-D3 and 17% for HSE06-D3. In 70 random cases, two searches that were at least as thorough as this one differed by over 0.05 eV in five (by up to 1.2 eV, or about 50%), and in a sixth only one of them found a minimum with the molecule whole. So a lower structure is missed in a few per cent or more. In 25 cases, 1.3 to 2 times the area moved the energy by 0.02 eV on average (1%), and 0.19 at most. In 27 cases on nine crystalline faces, a slab half as thick again moved it by 0.01 eV on average (1%) and 0.08 at most, but on rutile TiO₂(110) the thickness moved it by up to 0.3 eV (12%).", "adsorption_energy_eV": {"r²SCAN+rVV10": -1.22, "rev-vdW-DF2": -1.02, "RPBE-D3": -0.84, "HSE06-D3": -1.36, "ωB97M-V": -1.18}, "agreement": "The 5 functionals agree on the sign. They span 0.52 eV, or 43% of r²SCAN+rVV10's value.", "log10_of_the_desorption_rate_per_s": {"about": "Only an estimate, which takes the binding energy for the barrier. Its prefactor of 1e15 per second is assumed, and could be off by two or three powers of ten. Each 0.1 eV of error in the energy is about another, and r²SCAN+rVV10 mostly binds too strongly, so the true rate is probably higher, and may lie outside the range. A reaction may come first.", "150 °C": {"r²SCAN+rVV10": 0, "range_over_the_functionals": [-1, 5]}, "300 °C": {"r²SCAN+rVV10": 4, "range_over_the_functionals": [3, 8]}}, "in_r²SCAN+rVV10": {"geometry": {"about": "A bond here is a distance within 0.4 Å of the sum of two covalent radii, or 0.3 Å with H.", "binding": "1 of its C is bonded to 1 Hf of the surface; 1 of its C is bonded to 1 O of the surface.", "bonds_to_the_surface": {"adsorbate C (which had bonds to 1 C and 1 H) to surface Hf (which had bonds to 6 O)": {"ang": [2.28], "bond_index_ICOBI": [0.69]}, "adsorbate C (which had bonds to 1 C and 1 H) to surface O (which had bonds to 2 Hf)": {"ang": [1.41], "bond_index_ICOBI": [0.95]}}, "height_of_its_lowest_C_over_the_outermost_O_ang": 0.8, "its_most_changed_bonds_free_and_adsorbed_ang": {"C–C": [[1.198, 1.335]], "C–H": [[1.063, 1.094], [1.062, 1.09]]}, "largest_move_in_the_slab_but_for_H_ang": {"O": 0.47}, "shortest_distance_to_its_periodic_images_ang": 10.68}, "parts_of_the_energy_eV": {"straining_the_slab": 1.64, "straining_the_adsorbate": 2.76, "joining_the_two_in_those_shapes": -5.62}, "rVV10's_term_within_the_whole_eV": -0.23, "bader_charges_e": {"warning": "Some basins in these runs were ill defined or lay off the nuclei, so these charges are less sure than usual.", "net_on_the_adsorbate's_atoms": -0.05, "at_its_closest_bonds_before_and_after": {"surface Hf (which had bonds to 6 O)": [2.69, 2.65], "adsorbate C (which had bonds to 1 C and 1 H)": [-0.16, -0.4], "surface O (which had bonds to 2 Hf)": [-1.25, -1.29]}}, "dipole_of_the_free_adsorbate_debye": 0.0, "shift_of_the_vacuum_level_on_adsorption_eV": -0.07, "vibrations": {"about": "Harmonic and unscaled. The slab is fixed but for atoms bonded to the adsorbate (unless 6.5 or more times as heavy as their partner), so some modes are partly the slab's. The zero-point change is with all of it fixed. The adsorbed list has only modes with over 12% of their kinetic energy on the adsorbate. Modes against the surface are rough, and those under 100 cm⁻¹ aren't listed.", "free_per_cm": [3516, 3416, 2059, 767, 765, 632, 631], "adsorbed_per_cm": [3094, 3054, 1545, 1356, 1163, 961, 931, 777, 658, 411, 391, 344, 291, 203, 143], "change_of_zero_point_energy_on_adsorption_eV": 0.14}, "other_relaxed_structures": [{"binding": "1 of its C is bonded to 1 Hf of the surface; 1 of its C is bonded to 1 O of the surface. Within the slab 1 Hf–O bond opened.", "closest_bonds": ["adsorbate C (which had bonds to 1 C and 1 H) to surface Hf (which had bonds to 6 O), 2.26 Å", "adsorbate C (which had bonds to 1 C and 1 H) to surface O (which had bonds to 3 Hf), 1.41 Å"], "energy_from_the_same_zero_eV": -1.07}, {"binding": "1 of its C is bonded to 2 Hf of the surface; 1 of its C is bonded to 1 Hf and 1 O of the surface.", "closest_bonds": ["adsorbate C (which had bonds to 1 C and 1 H) to surface Hf (which had bonds to 6 O), 2.33 Å", "adsorbate C (which had bonds to 1 C and 1 H) to surface O (which had bonds to 3 Hf), 1.39 Å"], "energy_from_the_same_zero_eV": -1.06}], "structure": {"about": "In Å, from the slab's nearest atom, with z along the outward normal.", "cell_ang": [[11.87, 0.0, 0.0], [-4.945, 11.033, 0.0], [0.0, 0.0, 30.0]], "adsorbate": ["C 0.61 0.79 1.00", "C 1.20 1.96 0.77", "H 0.54 0.28 1.96", "H 1.64 2.37 1.69"], "nearest_atoms_of_the_slab": ["O 0.00 0.00 0.00", "Hf 1.53 2.83 -1.31", "O -0.49 2.28 -1.44", "O 3.60 2.46 -0.73", "O 1.97 0.87 -2.00", "Hf -1.72 0.72 -1.05", "Hf 1.06 -1.07 -1.60", "O 2.82 -1.12 -0.51", "O 0.41 4.63 -1.09", "Hf 4.03 0.45 -1.21", "O -0.75 -0.28 -2.49"]}}, "orbital_levels_from_the_vacuum_eV": {"about": "A thin slab's edges differ from a thick crystal's, and may be those of either face. An empty level within 1.2 eV of the vacuum is left out.", "r²SCAN+rVV10": {"clean_slab_over_the_whole_zone": {"highest_filled": -6.84, "lowest_empty": -2.36}, "free_adsorbate": {"highest_filled": -7.4}, "clean_slab_on_the_mesh": {"highest_filled": -6.86, "lowest_empty": -2.3}, "with_the_adsorbate_on_the_mesh": {"highest_filled": -6.0, "lowest_empty": -2.24, "shares_of_those_on_the_adsorbate": [0.73, 0.0]}}, "HSE06": {"clean_slab_over_the_whole_zone": {"highest_filled": -7.52, "lowest_empty": -1.91}, "free_adsorbate": {"highest_filled": -8.06}, "with_the_adsorbate_on_the_mesh": {"highest_filled": -6.48, "lowest_empty": -1.81, "shares_of_those_on_the_adsorbate": [0.75, 0.03]}}}, "runs_below": "They are those on the slab with its adsorbate, and any that ran out of memory. The references' had like inputs, and are left out with their warnings. The first steps were stopped after six on purpose, which the DFT code can call a failure.", "run_times": ["search for poses with the learned potential PET-MAD-S 1.6.0 and D3 (112 atoms): 1,288 s on 16 vCPUs (AMD EPYC).", "r²SCAN+rVV10 first steps from several poses in the DFT code, 3 runs (112 atoms): 97 to 1,059 s each on 8 vCPUs (AMD EPYC, Intel Xeon).", "r²SCAN+rVV10 relaxation, 2 runs (112 atoms): 108 to 355 s each on 8 vCPUs (Intel Xeon).", "r²SCAN+rVV10 forces at displaced structures, for vibrations, in the DFT code (112 atoms): 1,433 s on 8 vCPUs (AMD EPYC).", "run in the DFT code that needed more memory, 4 runs: 258 to 2,779 s each on 8 vCPUs (AMD EPYC, Intel Xeon).", "r²SCAN+rVV10 single point, 3 runs (112 atoms): 303 to 610 s each on 16 vCPUs (Intel Xeon).", "rev-vdW-DF2 and RPBE single points (112 atoms): 216 s on 8 vCPUs (Intel Xeon).", "HSE06 single point (112 atoms): 2,320 s on 8 vCPUs (Intel Xeon).", "ωB97M-V single point (112 atoms): 1,247 s on 16 vCPUs (AMD EPYC)."]}